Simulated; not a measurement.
{"formula": "RbK2PuO5", "space_group": "Immm", "property": "Bader charges", "method": {"name": "r²SCAN+U (U = 1 eV on Pu), with Bader's analysis of the density", "program": "our DFT code", "known_error": "In our tests on over 100 crystals, our DFT code's and VASP's mean charges of an element differed by 0.01 e in the median, and by about 0.3 e at most, in perchlorates, where our DFT code's match a calculation with all the electrons."}, "notes": ["Sites are numbered by element in the order of the structure's list, and are given only where an element's atoms differ by 0.05 e or more.", "A Bader charge is not an oxidation state: in a salt it's usually smaller, and in an alloy it also counts how the atoms share the space.", "Our own script averages the atoms' charges, and gives any maximum of the density on a bond between two like atoms of a non-metal or metalloid to those atoms.", "The values leave out spin–orbit coupling.", "The remaining notes are on the crystal's structure and ground state.", "With spin–orbit coupling a gap in r²SCAN+U is usually too narrow, so it needn't be nearer the real one than the gap without.", "r²SCAN+U can choose the wrong magnetic order, or give one to a crystal that really has none."], "caution": "The crystal's structure or ground state is in some doubt; see the notes after the results.", "values": {"mean_charges_e": {"Rb": 0.87, "K": 0.85, "Pu": 2.72, "O": -1.06}, "charges_of_unlike_sites_e": {"O1": -1.14, "O2": -1.04}, "mean_basin_volumes_Å3": {"Rb": 26.5, "K": 20.0, "Pu": 12.8, "O": 16.6}}, "structure": {"cell": {"a": 4.32, "b": 6.281, "c": 12.183}, "sites": [["Rb", "2a", 0, 0, 0], ["K", "4j", 0.5, 0, 0.2759], ["Pu", "2c", 0.5, 0.5, 0], ["O", "2d", 0.5, 0, 0.5], ["O", "8l", 0, 0.2148, 0.3867]], "relaxed_in": "r²SCAN+U (U = 1 eV on Pu)", "starting_structure": "a calculated one from the Alexandria database"}, "ground_state": {"method": "r²SCAN+U", "program": "our DFT code", "energy_above_hull_meV_per_atom": 0, "magnetic_order": "antiferromagnetic"}, "notes_on_the_results": {"notes": ["The remaining notes are on the crystal's structure and ground state.", "The ground state's moments on plutonium are the spins alone, without the orbital moments that spin–orbit coupling brings. The real moments on plutonium, and their order, may be quite different, or they may vanish."]}, "run_times": {"this_property": ["Our DFT code, r²SCAN+U single point with Bader charges (18 atoms, 150 k-points, spin-polarised): 19 s on 16 vCPUs (AMD EPYC)."]}}